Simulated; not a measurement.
{"formula": "Cd2ZnTe2Se", "space_group": "Cmc2_1", "property": "point defect", "of": {"defect": "Li on Zn's site"}, "method": {"name": "r²SCAN+rVV10 supercell at one k-point, searched from several starting structures in PBEsol, corrected for its size, and set against HSE06's band edges", "program": "VASP 6.6.1, with our DFT code for the band edges and the permittivity, and pydefect 0.10.1 for the correction", "known_error": "Twenty-four acceptors' levels were 0.26 eV from measured ones on average, and mostly too deep; formation energies were 0.5 eV off for Schottky and Frenkel pairs, nearly all in halides, and a like calculation of neutral oxygen vacancies was 0.8 eV off."}, "notes": ["Charges from +1 to −1 were calculated, in a supercell of 48 atoms whose images lie 10.4 Å apart. There, at one mean-value k-point, away from Γ, VASP relaxed eight defect structures with PBEsol, and then, with r²SCAN+rVV10, the best at each charge that the defect held. A relaxation stops, often at its first step in the second functional, once it is predicted to gain under 4 meV more in the first or 8 meV in the second, and that gain is counted. One that runs out of steps may have up to 50 meV left. The size correction (after Kumagai and Oba) uses a static permittivity of 10.0 to 10.5 by axis.", "Only the nearest neighbours are listed, so longer bonds may be left out.", "The remaining notes are on the crystal's structure and ground state.", "The gap in r²SCAN+rVV10 is typically 20 to 30% too narrow, by our tests.", "With spin–orbit coupling a gap in r²SCAN+rVV10 is usually too narrow, so it needn't be nearer the real one than the gap without."], "structure": {"cell": {"a": 13.283, "b": 7.594, "c": 7.158}, "sites": [["Cd", "8b", 0.1564, 0.1779, 0], ["Zn", "4a", 0, 0.3558, 0.4768], ["Te", "8b", 0.1562, 0.1794, 0.6063], ["Se", "4a", 0, 0.3562, 0.1321]], "relaxed_in": "r²SCAN+rVV10", "starting_structure": "a calculated one from the Alexandria database"}, "values": {"host_band_gap_eV": 1.75, "stable_charges": [0, -1], "transition_levels": [{"charges": "0/-1", "above_valence_band_eV": 0.06, "below_conduction_band_eV": 1.69, "kind": "shallow acceptor"}], "formation_energy_with_fermi_level_at_valence_band_top_eV": {"0": 0.88, "-1": 0.94}, "formation_energy_with_fermi_level_in_mid_gap_eV": 0.07, "growth_for_these_energies": {"favours_the_defect": "most", "chemical_potentials_from_elements_at_0_K_eV": {"Li": -1.92, "Zn": -1.24}, "in_equilibrium_with": ["the phases into which the crystal would decompose, in its place", "elemental Te", "solid CdTe from the Materials Project", "solid ZnSe from the Materials Project", "solid CdSe from the Materials Project", "solid Li₂Se from the Materials Project"]}}, "ground_state": {"method": "r²SCAN+rVV10", "program": "our DFT code", "energy_above_hull_meV_per_atom": 30, "magnetic_order": "none"}, "notes_on_the_results": {"notes": ["Aligned by the mean electrostatic potential, HSE06's valence-band top lies 0.24 eV below r²SCAN+rVV10's, and its conduction-band bottom 0.20 eV above r²SCAN+rVV10's, whose gap is 1.31 eV with the supercell's settings. These values leave out spin–orbit coupling, which narrows the ground state's gap by 0.20 eV. Unless it is said below, a deep level stays put while those edges move, so its depth changes by that edge's shift.", "The level (0/−1) is shallow: no deeper state of its hole was found by a search that began in PBEsol, and a hydrogen-like model with a calculated band mass of 0.47 free-electron masses binds it by roughly 0.061 eV.", "At a charge of −1, it has 2 Se at 2.48 Å and 2 Te at 2.70 Å, where Zn had 2 Se at 2.46 Å and 2 Te at 2.64 Å.", "These energies put the crystal 30 meV per atom above its competing phases of other formulas, which is within the functional's error, so it is taken as level with them, which narrows the chemical potentials' range or fixes them.", "With the Fermi level less than 0.81 eV below the conduction-band bottom its energy is below zero, so it would form until it had pushed the Fermi level back."]}, "run_times": {"this_property": ["Our DFT code, r²SCAN single point, 2 runs (12 atoms): 11 s (36 k-points) and 20 s (120 k-points) on 4 vCPUs (AMD EPYC 9R45).", "Our DFT code, r²SCAN single point with band energies, 3 runs (12 atoms): from 31 s (64 k-points, bands at 4 k-points) to 43 s (36 k-points, bands at 51 k-points) on 4 vCPUs (Intel Xeon), summing to 1.9 min.", "Our DFT code, HSE06 single point (12 atoms, 48 k-points): 3.2 min on 16 vCPUs (AMD EPYC).", "Our DFT code, r²SCAN DFPT Γ-point phonons, permittivity and Born charges with their ground state (12 atoms, 72 k-points, 6×6×6 k-mesh for the density and further k-points of its own for the field's response): 3.8 min on 16 vCPUs (Intel Xeon).", "pydefect, finite-size charge corrections, 7 runs: 2 s each on 4 vCPUs (Intel Xeon), summing to 14 s.", "Its runs, timed or not, include those on the perfect crystal, and any on an element, but not those behind its hull of competing phases."]}}